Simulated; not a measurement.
{"formula": "BiOF", "space_group": "P4/nmm", "property": "core-level binding energy in X-ray photoemission", "of": {"line": "F 1s"}, "method": {"name": "HSE06 without the valence electrons' spin–orbit coupling, with a core electron taken out of one atom in a supercell of 48 atoms, and the valence electrons relaxed (ΔSCF)", "program": "dft", "known_error": "In our tests without moments, this calculation in HSE06 missed 25 measured lines of B to Ti by 0.45 eV on average, mostly on the low side."}, "notes": ["The hole leaves the supercell charged. The DFT code adds 0.52 eV for its periodic images, with the electrons' permittivity of 4.0 to 4.9 that it gives in r²SCAN.", "Counted from the valence band's top, an energy tells as much of that top as of the atom's charge, and a spectrum that is counted from the Fermi level would lie higher.", "The energies are the calculation's own, with no measured line to set their scale. In the supercell, the DFT code's search for a lower state of the electrons was off. Satellites, vibrations and surfaces are left out.", "The remaining notes are on the crystal's structure and ground state.", "With spin–orbit coupling a gap in r²SCAN is usually too narrow, so it needn't be nearer the real one than the gap without."], "values": {"binding_energy_from_the_valence_band_top_eV": 679.66, "counted_from": "the valence band's top"}, "structure": {"origin_choice": 2, "cell": {"a": 3.741, "c": 6.217}, "sites": [["Bi", "2c", 0.25, 0.25, 0.2077], ["O", "2a", 0.75, 0.25, 0], ["F", "2c", 0.25, 0.25, 0.6531]], "relaxed_in": "r²SCAN", "starting_structure": "a measured one from the Crystallography Open Database"}, "ground_state": {"method": "r²SCAN", "program": "dft", "energy_above_hull_meV_per_atom": 0, "magnetic_order": "none"}, "notes_on_the_results": {"notes": ["The same calculation in plain r²SCAN gives 681.17 eV. Part of that difference is the core's own, and alike in all of the element's crystals.", "The remaining notes are on the crystal's structure and ground state.", "Without spin–orbit coupling, a wide gap in r²SCAN of an oxide of Bi is typically within about 10% of the measured edge of absorption."]}, "run_times": {"this_property": ["HSE06 single point (6 atoms, 64 k-points): 7 s on 16 vCPUs (Intel Xeon).", "r²SCAN DFPT permittivity and Born charges with their ground state (6 atoms, 100 k-points, further k-points of its own for the field's response): 9 s on 4 vCPUs (AMD EPYC).", "pydefect, image-charge correction: 1 s on 4 vCPUs (Intel Xeon).", "HSE06 ΔSCF core-level binding energy from a ground state and a spin-polarised core-hole run (48 atoms, 2×2×2 k-mesh): 4.8 min on 16 vCPUs (AMD EPYC).", "r²SCAN single point (6 atoms, 64 k-points): 4 s on 4 vCPUs (AMD EPYC).", "r²SCAN ΔSCF core-level binding energy from a ground state and a spin-polarised core-hole run (48 atoms, 2×2×2 k-mesh): 16 s on 16 vCPUs (AMD EPYC).", "Together these used 84 vCPU-minutes."]}}